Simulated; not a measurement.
{"formula": "Y3GaC", "space_group": "Pm-3m", "property": "plasma frequency and Fermi velocity", "method": {"name": "r²SCAN", "program": "The DFT code and BoltzTraP2 26.3.1", "known_error": "In our tests on 28 metals, its plasma frequencies missed the measured ones by 13% in the median and were mostly too high, most of all in the magnets Fe and FeSn, at 1.7 and 2.6 times the measured."}, "notes": ["BoltzTraP2 interpolated the bands from 1120 irreducible k-points. The sums over the Fermi surface are at 300 K, without spin–orbit coupling. The plasma frequency is Drude's, unscreened. All electrons are taken to have one mean free path λ, which isn't calculated. Correlations that make electrons heavier are left out.", "The remaining notes are on the crystal's structure and ground state.", "A real form can lie above another if it is made at high pressure or temperature. DFT can also misrank two forms, as r²SCAN puts rutile above anatase, and hcp Co above bcc."], "caution": "Some of these results are doubtful; see the notes after them.", "values": {"plasma_frequency_eV": 0.65, "rms_fermi_velocity_1e5_m_per_s": 2.38, "resistivity_times_mean_free_path_1e-16_ohm_m2": 299}, "structure": {"cell": {"a": 4.855}, "sites": [["Y", "3c", 0, 0.5, 0.5], ["Ga", "1a", 0, 0, 0], ["C", "1b", 0.5, 0.5, 0.5]], "relaxed_in": "r²SCAN", "starting_structure": "a calculated one from the Materials Project"}, "ground_state": {"method": "r²SCAN", "program": "dft", "energy_above_hull_meV_per_atom": 8, "magnetic_order": "none"}, "notes_on_the_results": {"notes": ["In this method it has few carriers, whose number rests on a slight overlap of the bands, so these figures are only rough.", "The remaining notes are on the crystal's structure and ground state.", "The crystal lies 8 meV per atom above another structure of this formula, one built by analogy with a form of Y₃CdC, in space group Imma.", "The ground state's bands, in r²SCAN, touch or overlap only slightly, and that functional can close a real gap."]}, "run_times": {"this_property": ["r²SCAN single point with band energies, 7 runs (5 atoms, 500 k-points): from 3 s (bands at 40 k-points) to 7 s (bands at 320 k-points) on 4 vCPUs (AMD EPYC), summing to 39 s.", "r²SCAN single point with band energies, 2 runs (5 atoms, 500 k-points): 8 s (bands at 440 k-points) and 13 s (bands at 1,120 k-points) on 16 vCPUs (AMD EPYC).", "BoltzTraP2, band interpolation and Boltzmann transport, 5 runs (5 atoms, 8 bands): from 3 s (40 irreducible k-points) to 18 s (1,120 irreducible k-points) on 4 vCPUs (Intel Xeon), summing to 33 s.", "Together these used 10 vCPU-minutes."]}}